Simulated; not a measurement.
{"formula": "YMoB4", "space_group": "Pbam", "property": "Seebeck coefficient against doping and temperature", "of": {"carriers": "holes"}, "method": {"name": "Boltzmann equation at a constant relaxation time, on HSE06's bands with spin–orbit coupling, as our own script fitted them to its levels and r²SCAN's", "program": "The DFT code and BoltzTraP2 26.3.1", "known_error": "In our tests on 16 doped crystals with gaps under 1 eV in r²SCAN, it missed 66 measured coefficients by 20 μV/K in the median, and nine in ten by under 70. Our checks add no k-points between the lines that a note describes, so a value can occasionally be off by several times what they show, above all where many bands cross near an edge, as in a supercell."}, "notes": ["Each mass is that of one parabolic band with as many holes and the same conductivity or Seebeck coefficient. Those are of the holes alone, and count the undoped crystal's own among them.", "The values without an axis are for grains of all orientations side by side.", "While one sign of carrier conducts, the coefficient depends on how the relaxation time changes with energy, and not on its length. The second set of values has scattering in proportion to the density of states, which in doped crystals missed measurements by more, nearly always falling short, and sometimes had the wrong sign.", "The highest power factor is sought among the dopings of 10¹⁷ to 10²¹ per cm³ that give the coefficient the carriers' own sign, and leave the Fermi level within 0.5 eV of the gap.", "Doping only moves the Fermi level in the static crystal's bands, which is crude at 10²¹ per cm³. Phonon drag and polarons are left out, and whether the crystal can be so doped or so heated isn't calculated.", "The remaining notes are on the crystal's structure and ground state.", "In an intermetallic compound, boride, carbide or silicide of a transition metal, the gap in r²SCAN can be too wide as well as too narrow."], "caution": "Some of these results are doubtful; see the notes after them.", "structure": {"cell": {"a": 6.024, "b": 11.638, "c": 3.623}, "sites": [["Y", "4g", 0.1272, 0.1496, 0], ["Mo", "4g", 0.1285, 0.417, 0], ["B", "4h", 0.0241, 0.6933, 0.5], ["B", "4h", 0.1138, 0.5473, 0.5], ["B", "4h", 0.1339, 0.9682, 0.5], ["B", "4h", 0.2141, 0.8142, 0.5]], "relaxed_in": "r²SCAN", "starting_structure": "a measured one from the Crystallography Open Database"}, "values": {"net_doping_per_cm3": [1e+18, 1e+19, 1e+20, 1e+21], "seebeck_coefficient_microvolt_per_K": {"300 K": [576, 379, 187, 28], "600 K": [260, 430, 243, 69], "900 K": [-4, 151, 275, 109]}, "seebeck_coefficient_with_scattering_by_density_of_states_microvolt_per_K": {"300 K": [500, 309, 155, 11], "600 K": [298, 398, 214, 30], "900 K": [98, 211, 241, 55]}, "seebeck_coefficient_by_axis_microvolt_per_K": {"a": {"300 K": [536, 340, 159, 38], "600 K": [49, 404, 231, 78], "900 K": [-179, -17, 260, 114]}, "b": {"300 K": [537, 341, 158, 52], "600 K": [-211, 387, 242, 132], "900 K": [-312, -175, 287, 193]}, "c": {"300 K": [595, 396, 198, 24], "600 K": [429, 440, 246, 61], "900 K": [177, 281, 277, 98]}}, "conductivity_over_relaxation_time_1e18_per_ohm_m_s": {"300 K": [0.052, 0.52, 5.1, 36], "600 K": [0.096, 0.47, 4.6, 34], "900 K": [0.85, 0.93, 4.0, 30]}, "conductivity_over_relaxation_time_by_axis_1e18_per_ohm_m_s": {"a": {"300 K": [0.037, 0.36, 3.1, 18], "600 K": [0.069, 0.27, 2.5, 18], "900 K": [0.68, 0.65, 2.1, 16]}, "b": {"300 K": [0.012, 0.12, 1.0, 6.1], "600 K": [0.036, 0.095, 0.86, 7.2], "900 K": [0.44, 0.37, 0.86, 8.0]}, "c": {"300 K": [0.11, 1.1, 11, 85], "600 K": [0.19, 1.1, 10, 78], "900 K": [1.4, 1.8, 8.9, 67]}}, "undoped_seebeck_coefficient_microvolt_per_K": {"300 K": -17, "600 K": -17, "900 K": -24}, "undoped_seebeck_coefficient_with_scattering_by_density_of_states_microvolt_per_K": {"300 K": -48, "600 K": 67, "900 K": 83}, "undoped_seebeck_coefficient_by_axis_microvolt_per_K": {"a": {"300 K": -300, "600 K": -242, "900 K": -196}, "b": {"300 K": -671, "600 K": -441, "900 K": -323}, "c": {"300 K": 418, "600 K": 241, "900 K": 161}}, "undoped_conductivity_over_relaxation_time_1e18_per_ohm_m_s": {"300 K": 0.00015, "600 K": 0.084, "900 K": 0.85}, "undoped_conductivity_over_relaxation_time_by_axis_1e18_per_ohm_m_s": {"a": {"300 K": 0.00014, "600 K": 0.072, "900 K": 0.7}, "b": {"300 K": 8.6e-05, "600 K": 0.045, "900 K": 0.46}, "c": {"300 K": 0.00022, "600 K": 0.14, "900 K": 1.4}}, "undoped_carriers_of_each_sign_per_cm3": {"300 K": 1400000000000000.0, "600 K": 9e+17, "900 K": 1.1e+19}, "fermi_level_below_the_valence_band_top_eV": {"300 K": [-0.1, -0.04, 0.03, 0.21], "600 K": [-0.24, -0.14, -0.01, 0.2], "900 K": [-0.25, -0.22, -0.08, 0.17]}, "conductivity_mass_in_electron_masses": {"300 K": [0.55, 0.55, 0.55, 0.77], "600 K": [0.6, 0.6, 0.62, 0.82], "900 K": [0.71, 0.71, 0.72, 0.93]}, "seebeck_mass_in_electron_masses": {"300 K": [1.9, 1.9, 1.9, 0.94], "600 K": [1.5, 1.5, 1.5, 1.2], "900 K": [null, 1.4, 1.4, 1.3]}, "highest_power_factor_over_relaxation_time_1e10_W_per_m_K2_s": {"300 K": 18, "600 K": 30, "900 K": 42}, "doping_at_that_power_factor_per_cm3": {"300 K": 1e+20, "600 K": 2e+20, "900 K": 4e+20}, "seebeck_coefficient_at_that_power_factor_microvolt_per_K": {"300 K": 168, "600 K": 178, "900 K": 172}, "gap_of_these_bands_eV": 0.54}, "ground_state": {"method": "r²SCAN", "program": "dft", "energy_above_hull_meV_per_atom": 0, "magnetic_order": "none"}, "notes_on_the_results": {"notes": ["The bands are r²SCAN's, corrected by a fit to HSE06's own levels at 51 k-points. Near the edges the fit misses a point that is left out of it by about 8 meV, on average.", "The bands have a gap of 0.54 eV, against a gap of 0.33 eV in r²SCAN with spin–orbit coupling. HSE06 was made self-consistent on a thin k-mesh, which can widen a narrow gap by about 0.05 eV.", "Within 0.3 eV of their top, the valence bands have maxima at a point near k = (0.27, 0, 0) (2 valleys), at the zone-boundary point k = (0.5, 0.5, 0) (one valley, shared by 2 bands, 0.03 eV lower) and at a point near k = (0.35, 0, 0) (2 valleys, 0.29 eV lower). Here k is in the reciprocal axes of the conventional cell. Valleys with a barrier of under 15 meV between them count as one. Where two bands cross, the interpolation can make the crossing look like a valley.", "The sums count the calculated bands' states within 1.2 eV of the band edges, with BoltzTraP2's limit on the Fermi function's argument (fd._FD_XMAX) set to 60. For the second set, our script finds the mean squared velocity at each energy in bins of 0.005 meV, on up to eight randomly shifted k-meshes.", "BoltzTraP2 interpolated the bands from 702 k-points that symmetry leaves distinct, and misses further points near the edges by about 2 meV. The crystal's lattice planes lie up to 11.6 Å apart, so each k-point near a band edge was put on a line of 12 across the zone, at right angles to those planes. As a check, the sums were repeated with lines of half as many, and with a Fourier series that is smoother from one line to the next, each time with other random shifts. That changes the given tables of Seebeck coefficients and conductivities by 4% or less, with a coefficient's size taken as at least 86 μV/K and at most 500. A Seebeck mass is also null where the coefficient is under 10 μV/K in size.", "The undoped crystal's own electrons and holes change the coefficient by 10 μV/K or more up to 10¹⁹ per cm³ at 600 K and up to 10²⁰ at 900 K, and the second set's often at heavier doping and lower temperature too. Those values, of which some even have their sign reversed, hang on the gap, and on giving electrons and holes the same relaxation time.", "The undoped values hang on the gap, and the coefficient above all on the assumption that electrons and holes have the same relaxation time. At 600 and 900 K the two sets disagree even in its sign, so the bands alone don't settle it. At 300 K they hold only for a perfect crystal, since a real one's defects can outnumber so few carriers."]}, "run_times": {"this_property": ["r²SCAN+SOC single point with band energies, 12 runs (24 atoms, 72 k-points): from 17 s (bands at 9 k-points) to 3.1 min (bands at 95 k-points) on 16 vCPUs, summing to 12 min.", "Gaussian-process model of a hybrid's correction to the bands, 4 runs: 2 to 3 s each on 4 vCPUs (AMD EPYC), summing to 11 s.", "HSE06+SOC single point with band energies, 4 runs (24 atoms, 20 k-points, light settings): from 2.6 min (bands at 12 k-points) to 3.0 min (bands at 9 k-points) on 16 vCPUs (AMD EPYC), summing to 11 min.", "BoltzTraP2, band interpolation and Boltzmann transport, 3 runs (24 atoms, 12 bands): from 12 s to 22 s (both of those: 702 irreducible k-points) on 4 vCPUs, summing to 53 s.", "BoltzTraP2, band interpolation and search for valleys (24 atoms, 12 bands, 424 irreducible k-points): 6 s on 4 vCPUs (Intel Xeon).", "Together these used 6.3 vCPU-hours."]}}